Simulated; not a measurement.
{"formula": "C4H8N10O4", "space_group": "P2_1/c", "property": "refractive index and optical absorption", "method": {"name": "r²SCAN+rVV10 by independent particles, moved to HSE06's gap, without excitons, local fields, phonons or spin–orbit coupling", "program": "dft", "known_error": "In our tests on three crystals of molecules or rare-gas atoms the refractive index was 6 to 9% too high, partly because their relaxed cells are denser than the measured ones."}, "notes": ["Local fields, which are strong in a molecule or a molecular ion, would lower the index most along its bonds, and can halve the birefringence, though they hardly changed a carbonate's.", "The onsets rest on HSE06's gap, which is too narrow in such crystals, and leave out excitons, which lower a real edge and so take back much of that error, or reverse it. In our two tests, that gap lay 0.3 and 0.4 eV above the measured edge of absorption.", "The remaining notes are on the crystal's structure and ground state.", "In a crystal of molecules, the gap in r²SCAN+rVV10 was typically 35 to 45% narrower than by G₀W₀ in our tests."], "values": {"refractive_index_at_long_wavelengths": 1.66, "electronic_permittivity": 2.74, "refractive_index_at_589_nm": 1.68, "refractive_index_at_589_nm_by_polarisation": {"at 29° from a": 1.44, "along b": 1.77, "at 19° from c": 1.8}, "birefringence_at_long_wavelengths": 0.338, "birefringence_at_589_nm": 0.357, "abbe_number": 45, "onset_of_direct_absorption_at_1_per_μm_eV": 5.37, "onset_above_band_gap_eV": 0.23, "onset_of_direct_absorption_at_10_per_μm_eV": 5.91, "direct_absorption_at_589_nm_per_μm": 0, "efficiency_of_an_ideal_solar_cell_0.5_μm_thick_by_direct_absorption_percent": 0.0}, "structure": {"cell": {"a": 3.453, "b": 11.501, "c": 12.351, "beta": 99.81}, "sites": [["C", "4e", 0.0523, 0.0608, 0.4795], ["C", "4e", 0.4046, 0.7282, 0.7653], ["H", "4e", 0.2965, 0.7228, 0.4125], ["H", "4e", 0.2523, 0.5591, 0.8289], ["H", "4e", 0.3659, 0.1756, 0.3623], ["H", "4e", 0.4629, 0.6115, 0.3354], ["O", "4e", 0.0021, 0.1476, 0.5341], ["O", "4e", 0.1876, 0.0604, 0.3895], ["N", "4e", 0.3329, 0.6136, 0.7673], ["N", "4e", 0.3545, 0.6932, 0.3396], ["N", "4e", 0.4083, 0.5647, 0.6736], ["N", "4e", 0.4793, 0.2542, 0.3318], ["N", "4e", 0.4801, 0.1438, 0.8861]], "relaxed_in": "r²SCAN+rVV10", "starting_structure": "a measured one from the Crystallography Open Database"}, "ground_state": {"method": "r²SCAN+rVV10", "program": "dft", "energy_above_hull_meV_per_atom": 210, "magnetic_order": "none"}, "notes_on_the_results": {"notes": ["Every transition is moved up by 1.35 eV, which makes the least direct gap 5.14 eV, as in HSE06. That is also its band gap.", "The transition across r²SCAN+rVV10's least direct gap, at Γ, is weak: its Kane energy 2|p|²/m is 0.02 eV, as a mean over polarisations. That is summed over the 2 transitions within about 0.03 eV of the lowest. The first transition at that point whose mean Kane energy is 1 eV or more lies 0.79 eV higher.", "Some polarisation reaches 1 per μm at 5.17 eV, and each has done so by 5.39 eV. But they don't all reach it at once until 5.96 eV.", "Up to 12 eV, the mean ε₂, smoothed by 0.1 eV, has 6 peaks, of which the lowest in energy and the most prominent are 1.5 at 6.1 eV, 3.1 at 7.4 eV, 3.1 at 8.5 eV and 2.7 at 10.0 eV.", "The remaining notes are on the crystal's structure and ground state.", "Its volume ends 8% smaller than in the measured structure from which it began. The calculation leaves out thermal and zero-point expansion."]}, "run_times": {"this_property": ["HSE06 single point with band energies (52 atoms, 12 k-points, bands at 6 k-points): 22 s on 16 vCPUs (AMD EPYC).", "r²SCAN+rVV10 single point with independent-particle optics (52 atoms, 40 k-points, 20-point k-mesh for the optics, 219 bands, k·p interpolation between the k-points): 37 s on 16 vCPUs (AMD EPYC).", "r²SCAN+rVV10 single point with independent-particle optics (52 atoms, 40 k-points, 1 k-point for the optics, 77 empty bands): 24 s on 16 vCPUs (AMD EPYC).", "Together these used 22 vCPU-minutes."]}}